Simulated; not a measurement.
{"material": "amorphous SiO₂/largely crystalline HfO₂ with an oxide layer of 75% Li and 25% V", "family": "dipole layers between amorphous silica and largely crystalline hafnia", "design": {"dopant": "V", "codopant": "Li", "share": 75}, "added_cations_1e14_per_cm2": {"Li": 5.44, "V": 1.81}, "method": "Learned potentials made this structure. NEP89 quenched the two films, and PET-MAD relaxed them, and then, with every mass set to 25 u, melted the middle of the stack at 5000 K, held it at 3200 K for 4.5 ps, cooled it to 1400 K in 9 ps and then to 100 K, and relaxed it. r²SCAN at 500 eV (PAW, Γ point, dipole correction) then relaxed it for up to 12 steps, towards 0.12 eV/Å. Atoms tagged 0 stayed where the potentials put them, and those tagged 2 moved as one body. The undoped stacks' and crystalline oxides' values were calculated beforehand in the DFT code, with the same PAW files. A threshold shift is the vacuum step of a blank, which is the same stack with a layer of HfO₂, less this stack's.", "check_against_measurements": "This method missed its check: for six elements, differences between mean shifts were 0.32 V off, where 0.25 was allowed and predicting no change gives 0.44. That supports a large change's direction, and not its size. The other quantities are unchecked. No measured shift was compared for Li. No measured shift was compared for V.", "limits": "There is no silicon channel, gate metal or fixed charge, and the layer was put at the interface by hand. The potentials have no explicit long-range electrostatics. PET-MAD's energies favour large dipoles more than r²SCAN's do, so it probably exaggerates differences between layers. The slab's free faces can set its gap. The melt's height is fixed by an assumed volume for each oxide, which the added thickness mostly repeats.", "note": "This is one small glass. Its step scatters from glass to glass by 0.6 to 1.2 V, depending on the layer, so only the mean of many is a prediction. A state's shares are as the DFT code divides it among the atoms, and another division would give other shares.", "zero_of_the_shifts": "The blank only adds HfO₂ to HfO₂, which should shift nothing, yet its vacuum step lies 0.26 ± 0.05 V from that of the stack with no layer, for an unknown cause. So the zero of these shifts is unsure by about that much, and those from the blank were mostly more negative than the measured ones.", "threshold_shift_of_all_cells_V": {"mean": -0.813, "standard_error": 0.087, "cells": 126, "mean_from_the_stack_with_no_layer": -0.547}, "r2SCAN": {"vacuum_step_hafnia_less_silica_eV": -0.045, "slab_gap_eV": 2.44, "highest_filled_state_shares": {"Si": 0.0, "O": 0.95, "Hf": 0.05, "V": 0.0, "Li": 0.0}, "lowest_empty_state_shares": {"Si": 0.0, "O": 0.26, "Hf": 0.03, "V": 0.71, "Li": 0.0}, "threshold_shift_V": -1.556, "largest_force_left_eV_per_angstrom": 0.325, "dopants": {"Li": {"effective_coordination_number": 3.33, "oxygen_bond_angstrom": 2.009, "share_of_its_oxygens_on_Si": 0.47, "share_of_its_oxygens_on_Hf": 0.71}, "V": {"effective_coordination_number": 3.63, "oxygen_bond_angstrom": 1.73, "share_of_its_oxygens_on_Si": 0.25, "share_of_its_oxygens_on_Hf": 0.62}}, "Si_O_Si_bridges": 41, "oxygens_on_one_Si": 13, "O_O_bonds": 0}, "structure_from_the_learned_potentials": {"cell_angstrom": [10.5, 10.5, 28.0], "elements": "Si Si Si Si O Si O O O O O O O O Si O Si O O O O Si Si O Si O Si Si O Si O Si O O Si O O Si Si O Si O O O Si O Si O O O O O O O O Si O O O Si O O O O O O Si O O O Si O O O O Hf Hf Hf O O Hf O Hf O Hf O O Hf O O Hf Hf O O Hf Hf O O Hf Hf O O O O Hf O O Hf O Hf O O Hf O O O O O O O Hf O O O O Hf Hf O O O O O Hf Hf O O O O O O O O Hf Hf V O Li O O O O Li Li Li Li V Li O O O", "tags": "1011010101001010100110011001000000101001000111001101111100101101010111101222222221111221111221211111112211122121212122121112112122111222121222221111111111111111", "positions_angstrom": [[5.439, 0.148, 11.567], [0.029, 0.477, 6.248], [5.551, 2.798, 12.296], [2.03, 2.142, 10.013], [0.359, 4.674, 5.608], [9.619, 2.73, 10.87], [9.82, 3.483, 7.63], [9.493, 1.236, 11.447], [0.684, 6.24, 7.818], [6.946, 0.632, 11.405], [0.181, 1.954, 5.596], [3.672, 9.9, 7.9], [0.056, 6.928, 10.416], [10.15, 7.222, 5.619], [4.636, 3.76, 9.607], [7.643, 7.976, 5.697], [10.171, 6.432, 9.032], [6.54, 6.491, 7.495], [8.519, 3.264, 5.328], [4.909, 10.422, 10.07], [1.061, 9.292, 12.286], [5.299, 6.483, 8.507], [2.772, 0.63, 7.298], [5.244, 3.217, 15.52], [8.432, 10.48, 11.417], [7.267, 3.893, 7.55], [9.726, 9.904, 8.768], [4.345, 4.148, 14.458], [4.418, 3.445, 7.999], [9.18, 8.419, 6.124], [9.658, 9.838, 5.448], [4.358, 3.107, 6.429], [4.987, 6.878, 5.417], [2.139, 1.494, 8.526], [1.669, 2.526, 14.661], [1.559, 10.446, 6.456], [5.182, 9.482, 12.645], [0.732, 6.16, 6.188], [6.57, 6.749, 5.907], [5.11, 7.963, 9.159], [3.713, 6.039, 6.079], [9.44, 8.628, 7.743], [3.912, 6.239, 7.683], [3.174, 3.289, 10.202], [4.114, 9.235, 9.326], [4.372, 5.561, 15.196], [8.556, 4.02, 8.505], [9.779, 0.637, 7.692], [0.349, 7.036, 13.72], [9.239, 3.838, 11.99], [2.232, 6.563, 5.686], [0.607, 2.901, 10.243], [5.235, 5.298, 9.616], [8.578, 9.549, 12.674], [8.481, 3.047, 9.753], [1.606, 9.773, 10.846], [7.074, 5.351, 5.257], [8.817, 5.601, 8.828], [0.65, 2.992, 13.463], [9.993, 3.36, 6.019], [2.274, 1.084, 14.297], [2.103, 0.839, 11.008], [3.708, 4.437, 5.731], [0.597, 9.733, 9.571], [3.584, 1.677, 6.34], [2.828, 3.64, 14.659], [7.146, 3.866, 5.925], [4.701, 4.05, 12.887], [2.863, 8.874, 10.306], [8.561, 9.904, 9.865], [1.035, 8.466, 13.769], [5.812, 2.971, 5.695], [7.835, 0.292, 19.048], [0.794, 6.748, 22.69], [7.797, 6.748, 22.683], [4.297, 0.129, 21.213], [6.046, 2.794, 22.313], [7.796, 0.131, 21.214], [6.046, 4.264, 20.92], [9.548, 6.793, 20.728], [9.545, 2.793, 22.32], [8.773, 8.141, 17.426], [4.317, 9.727, 17.464], [4.628, 10.102, 15.461], [0.89, 9.617, 17.053], [6.047, 6.792, 20.728], [9.547, 4.264, 20.929], [3.627, 10.178, 13.895], [2.663, 8.446, 14.062], [4.284, 5.658, 19.008], [5.981, 6.942, 18.621], [7.797, 5.379, 21.21], [7.792, 3.941, 22.74], [0.745, 8.125, 18.451], [0.797, 5.381, 21.216], [6.931, 1.84, 15.374], [0.918, 5.618, 19.11], [7.877, 2.883, 19.306], [1.068, 4.322, 17.372], [2.392, 1.628, 18.664], [5.473, 3.168, 18.352], [5.68, 3.064, 10.67], [2.543, 1.544, 20.731], [2.545, 9.517, 20.929], [9.49, 1.638, 18.58], [0.736, 0.36, 19.064], [2.553, 5.742, 17.019], [0.794, 0.131, 21.216], [6.048, 1.541, 20.73], [4.415, 4.624, 17.137], [2.542, 6.795, 20.732], [9.065, 4.628, 14.556], [4.296, 5.38, 21.212], [2.937, 3.307, 17.77], [4.298, 6.746, 22.686], [4.241, 8.188, 18.919], [9.545, 9.516, 20.924], [4.297, 3.939, 22.739], [2.736, 8.422, 16.921], [6.047, 9.513, 20.924], [7.742, 9.819, 17.162], [0.545, 2.897, 18.696], [7.824, 5.945, 19.106], [0.796, 1.499, 22.691], [9.923, 5.473, 17.007], [9.642, 6.752, 18.537], [2.546, 2.793, 22.316], [2.442, 0.406, 17.086], [7.795, 9.19, 22.741], [0.793, 9.191, 22.741], [0.821, 2.818, 16.006], [6.13, 8.609, 17.429], [2.556, 7.094, 18.576], [2.545, 8.044, 22.317], [4.297, 9.188, 22.74], [0.796, 3.941, 22.743], [9.652, 0.248, 17.07], [7.796, 1.498, 22.69], [6.066, 0.823, 17.262], [4.295, 1.497, 22.685], [2.546, 4.266, 20.927], [9.546, 1.544, 20.734], [6.046, 8.042, 22.313], [9.545, 8.042, 22.314], [6.542, 1.979, 18.708], [6.74, 2.554, 13.345], [9.289, 10.406, 14.323], [4.114, 0.493, 19.077], [7.454, 10.371, 15.241], [6.138, 5.616, 17.198], [4.636, 1.384, 12.35], [9.858, 6.23, 15.157], [10.325, 6.306, 12.142], [3.124, 7.036, 15.418], [7.698, 4.492, 17.662], [9.443, 3.308, 13.709], [6.972, 9.349, 13.651], [7.932, 2.409, 17.044], [0.404, 9.319, 15.044], [8.858, 1.916, 14.508]]}, "structure_after_r2SCAN": {"cell_angstrom": [10.5, 10.5, 28.0], "elements": "Si Si Si Si O Si O O O O O O O O Si O Si O O O O Si Si O Si O Si Si O Si O Si O O Si O O Si Si O Si O O O Si O Si O O O O O O O O Si O O O Si O O O O O O Si O O O Si O O O O Hf Hf Hf O O Hf O Hf O Hf O O Hf O O Hf Hf O O Hf Hf O O Hf Hf O O O O Hf O O Hf O Hf O O Hf O O O O O O O Hf O O O O Hf Hf O O O O O Hf Hf O O O O O O O O Hf Hf V O Li O O O O Li Li Li Li V Li O O O", "tags": "1011010101001010100110011001000000101001000111001101111100101101010111101222222221111221111221211111112211122121212122121112112122111222121222221111111111111111", "positions_angstrom": [[5.568, 0.28, 11.475], [0.029, 0.477, 6.248], [5.709, 2.96, 12.134], [2.06, 2.208, 9.99], [0.359, 4.674, 5.608], [9.665, 2.785, 10.856], [9.82, 3.483, 7.63], [9.594, 1.281, 11.433], [0.684, 6.24, 7.818], [7.068, 0.765, 11.28], [0.181, 1.954, 5.596], [3.672, 9.9, 7.9], [-0.059, 7.183, 10.33], [10.15, 7.222, 5.619], [4.66, 3.794, 9.572], [7.643, 7.976, 5.697], [10.134, 6.507, 9.009], [6.54, 6.491, 7.495], [8.519, 3.264, 5.328], [5.005, 10.443, 10.015], [1.02, 9.407, 12.183], [5.299, 6.483, 8.507], [2.772, 0.63, 7.298], [5.605, 3.825, 15.31], [8.511, 10.549, 11.387], [7.267, 3.893, 7.55], [9.726, 9.904, 8.768], [4.74, 4.708, 14.191], [4.418, 3.445, 7.999], [9.18, 8.419, 6.124], [9.658, 9.838, 5.448], [4.358, 3.107, 6.429], [4.987, 6.878, 5.417], [2.139, 1.494, 8.526], [2.002, 3.266, 14.386], [1.559, 10.446, 6.456], [5.36, 9.754, 12.671], [0.732, 6.16, 6.188], [6.57, 6.749, 5.907], [5.121, 7.972, 9.144], [3.713, 6.039, 6.079], [9.44, 8.628, 7.743], [3.912, 6.239, 7.683], [3.216, 3.338, 10.195], [4.159, 9.261, 9.32], [4.873, 6.168, 14.821], [8.556, 4.02, 8.505], [9.779, 0.637, 7.692], [0.713, 7.538, 13.904], [9.268, 3.95, 11.894], [2.232, 6.563, 5.686], [0.64, 2.96, 10.194], [5.228, 5.33, 9.624], [8.674, 9.606, 12.638], [8.509, 3.023, 9.735], [1.658, 9.881, 10.782], [7.074, 5.351, 5.257], [8.817, 5.601, 8.828], [0.996, 3.612, 13.152], [9.993, 3.36, 6.019], [2.625, 1.798, 14.152], [2.176, 0.925, 10.998], [3.708, 4.437, 5.731], [0.645, 9.828, 9.513], [3.584, 1.677, 6.34], [3.177, 4.366, 14.388], [7.146, 3.866, 5.925], [5.056, 4.352, 12.64], [2.907, 8.949, 10.305], [8.595, 9.883, 9.88], [1.35, 8.974, 13.79], [5.812, 2.971, 5.695], [8.379, 1.064, 18.864], [1.318, 7.537, 22.467], [8.321, 7.537, 22.46], [4.821, 0.918, 20.989], [6.57, 3.582, 22.09], [8.32, 0.92, 20.991], [6.57, 5.053, 20.697], [10.072, 7.582, 20.504], [10.069, 3.582, 22.096], [9.368, 8.871, 17.205], [4.854, 10.477, 17.297], [5.193, 10.992, 15.254], [1.382, 10.368, 16.92], [6.571, 7.581, 20.504], [10.071, 5.053, 20.705], [3.946, 10.845, 13.847], [2.973, 9.099, 13.891], [4.785, 6.397, 18.755], [6.48, 7.651, 18.394], [8.321, 6.168, 20.986], [8.316, 4.73, 22.517], [1.277, 8.863, 18.273], [1.321, 6.17, 20.992], [7.168, 2.301, 15.226], [1.46, 6.367, 18.855], [8.406, 3.706, 19.047], [1.57, 5.074, 17.119], [2.906, 2.386, 18.434], [5.946, 3.903, 18.114], [5.797, 3.085, 10.496], [3.067, 2.333, 20.507], [3.069, 10.306, 20.706], [9.987, 2.419, 18.356], [1.262, 1.118, 18.84], [3.075, 6.492, 16.739], [1.318, 0.92, 20.992], [6.572, 2.33, 20.506], [4.916, 5.346, 16.857], [3.066, 7.584, 20.508], [9.311, 5.385, 14.178], [4.82, 6.169, 20.988], [3.413, 4.039, 17.459], [4.822, 7.535, 22.462], [4.759, 8.938, 18.712], [10.069, 10.304, 20.7], [4.821, 4.728, 22.515], [3.257, 9.186, 16.703], [6.571, 10.302, 20.7], [8.303, 10.519, 17.032], [1.07, 3.648, 18.433], [8.326, 6.72, 18.874], [1.32, 2.288, 22.467], [10.306, 6.1, 16.874], [10.167, 7.478, 18.346], [3.07, 3.582, 22.092], [2.945, 1.157, 16.867], [8.319, 9.979, 22.517], [1.317, 9.98, 22.518], [1.126, 3.653, 15.696], [6.669, 9.323, 17.247], [3.088, 7.839, 18.333], [3.069, 8.832, 22.094], [4.821, 9.977, 22.516], [1.32, 4.73, 22.52], [10.166, 1.014, 16.878], [8.32, 2.287, 22.466], [6.534, 1.468, 17.14], [4.819, 2.286, 22.461], [3.07, 5.055, 20.703], [10.07, 2.333, 20.51], [6.57, 8.831, 22.09], [10.069, 8.831, 22.09], [7.074, 2.77, 18.472], [6.817, 2.582, 13.204], [9.595, 10.809, 14.116], [4.601, 1.242, 18.867], [7.946, 10.916, 15.108], [6.625, 6.357, 16.922], [4.718, 1.58, 12.154], [10.063, 6.797, 15.11], [10.212, 7.696, 12.178], [3.55, 7.578, 15.098], [8.284, 5.296, 17.373], [9.8, 3.965, 13.579], [7.124, 9.691, 13.778], [8.302, 3.006, 16.866], [0.77, 10.006, 14.92], [9.074, 2.687, 14.388]]}, "run_times": ["melt and quench of 2 cells with the learned potential PET-MAD, 64 runs (160 atoms): 2,052 to 5,844 s each on 4 vCPUs (AMD EPYC, Intel Xeon).", "r²SCAN relaxation, 127 runs (160 atoms): 99 to 671 s each on 16 vCPUs (AMD EPYC, Intel Xeon).", "HSE06 single point, 4 runs (160 atoms): 463 to 882 s each on 16 vCPUs (AMD EPYC, Intel Xeon)."]}